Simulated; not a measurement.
{"formula": "Pb3SnTe4", "space_group": "P4/mmm", "property": "surface energy and band edges", "of": {"face": "(1 1 1)", "terminations": ["PbTe, with PbTe at 0.79 Å and SnTe at 1.57 Å beneath it as cut", "PbTe, with SnTe at 0.78 Å beneath it as cut"]}, "method": {"name": "r²SCAN+rVV10 on a slab, with HSE06 for the band edges that are marked so", "program": "dft", "known_error": "In our tests on ten faces, ionisation energies were on average 0.4 eV off in HSE06 and 0.8 in r²SCAN, and up to 1.1 and 1.7 too low (MgO), and seven faces' affinities 0.3 and 0.4 eV off on average, and up to 0.9 and 1.2; the surface energy is untested."}, "notes": ["The cut breaks 9.3 Pb–Te (3.23 to 3.27 Å) and 2.3 Sn–Te (3.23 Å) bonds per nm², for the two new faces together.", "The slab's two sides differ, so its energy and stress are their means, and any pair of numbers is in the order of the terminations.", "The slab is bare and stoichiometric. A learned potential (PET-OMat) chose its cut and starting positions, from which r²SCAN+rVV10 relaxed it, with its middle held. A reconstruction may have been missed.", "The remaining notes are on the crystal's structure and ground state.", "Without spin–orbit coupling, the gap in r²SCAN+rVV10 of a compound of Pb, Bi or Po can be far wider than the real one, as it is in PbTe and Bi₂Te₃.", "With spin–orbit coupling a gap in r²SCAN+rVV10 is usually too narrow, so it needn't be nearer the real one than the gap without."], "caution": "Some of these results are doubtful; see the notes after them.", "values": {"mean_surface_energy_J_per_m2": 0.38, "ionisation_energy_eV": [4.23, 4.2], "electron_affinity_eV": [3.72, 3.69], "ionisation_energy_hse06_eV": [4.3, 4.28], "electron_affinity_hse06_eV": [3.65, 3.63], "mean_tensile_surface_stress_averaged_over_directions_N_per_m": 0.0, "outer_atoms_move_out_from_slab_middle_A": [{"Te": 0.04, "Pb": -0.2}, {"Te": 0.0, "Pb": -0.22}]}, "structure": {"cell": {"a": 4.563, "c": 12.904}, "sites": [["Pb", "1a", 0, 0, 0], ["Pb", "2h", 0.5, 0.5, 0.2508], ["Sn", "1b", 0, 0, 0.5], ["Te", "1c", 0.5, 0.5, 0], ["Te", "1d", 0.5, 0.5, 0.5], ["Te", "2g", 0, 0, 0.2534]], "relaxed_in": "r²SCAN+rVV10", "starting_structure": "a calculated one from the Materials Project", "slab": {"atoms": 48, "thickness_A": 18.8, "surface_cell": {"a": 6.45, "b": 13.69, "gamma": 76.4}}}, "ground_state": {"method": "r²SCAN+rVV10", "program": "dft", "energy_above_hull_meV_per_atom": 5, "magnetic_order": "none"}, "notes_on_the_results": {"notes": ["The values leave out spin–orbit coupling, which takes the crystal's gap from 0.51 to 0.00 eV, and can move both band edges. If it inverts the bands, the real face may have states that cross the gap.", "Another cut of this face gives 0.38 J/m², as the mean of its two sides.", "Another cut of this face gives 0.37 J/m²."]}, "run_times": {"this_property": ["The learned potential PET-OMat, first guess at the structure, which DFT may not use (8 atoms): 9 s on 4 vCPUs (Intel Xeon).", "The learned potential PET-OMat, screening and relaxations of candidate slabs, 3 runs (at most 128 atoms): from 29 s (1 face) to 3.4 min (14 faces) on 16 vCPUs, summing to 5.0 min.", "r²SCAN+rVV10 relaxation in a fixed cell, 2 runs (8 k-points, cell with vacuum): 4 s (32 atoms, 4 steps) and 5 s (48 atoms, 6 steps) on one H100 GPU.", "r²SCAN+rVV10 relaxation in a fixed cell, 5 runs (cell with vacuum): from 9 s (8 atoms, 25 k-points, 4 steps) to 66 s (16 atoms, 15 k-points, 7 steps) on 4 vCPUs, summing to 2.5 min.", "r²SCAN+rVV10 relaxation in a fixed cell, 6 runs (cell with vacuum): from 49 s (32 atoms, 8 k-points, 6 steps) to 2.7 min (96 atoms, 4 k-points, 5 steps) on 16 vCPUs (AMD EPYC), summing to 9.1 min.", "r²SCAN+rVV10 single point, 15 runs: from 6 s (8 atoms, 147 k-points) to 48 s (16 atoms, 110 k-points) on 4 vCPUs, summing to 6.0 min.", "r²SCAN+rVV10 single point, 4 runs (cell with vacuum): from 3 s (16 atoms, 49 k-points) to 5 s (48 atoms, 15 k-points) on one H100 GPU, summing to 17 s.", "r²SCAN+rVV10 single point, 9 runs (cell with vacuum): from 19 s (32 atoms, 6 k-points) to 2.6 min (96 atoms, 10 k-points) on 16 vCPUs (AMD EPYC), summing to 9.0 min.", "r²SCAN+rVV10 single point with band energies, 6 runs (cell with vacuum): from 13 s (16 atoms, 49 k-points, bands at 17 k-points) to 4.3 min (96 atoms, 10 k-points, bands at 10 k-points) on 16 vCPUs (AMD EPYC), summing to 12 min.", "r²SCAN+rVV10 single point with band energies, 2 runs (8 atoms, bands at 1 k-point): 6 s (147 k-points) and 7 s (72 k-points) on 4 vCPUs (Intel Xeon 6975P-C).", "HSE06 single point with band energies (8 atoms, 72 k-points, bands at 1 k-point): 33 s on 16 vCPUs (Intel Xeon).", "HSE06 single point, 5 runs (cell with vacuum): from 28 s (8 atoms, 16 k-points) to 43 min (32 atoms, 6 k-points) on 16 vCPUs (AMD EPYC), summing to 1.7 h.", "HSE06 single point (64 atoms, 3 k-points, cell with vacuum): 2.0 h on 32 vCPUs (Intel Xeon).", "Together these used 99 vCPU-hours and 26 s of an H100.", "These runs were for 7 cuts of its faces together."]}}